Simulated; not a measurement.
{"formula": "Hf3Zr3In2", "space_group": "Pmmm", "property": "electric field gradients and quadrupole couplings", "method": {"name": "r²SCAN", "program": "dft", "known_error": "In our tests on 74 crystals, 83 quadrupole couplings of various elements lay typically 10% from the measured ones, and within 25% four times in five, though small ones can be far off."}, "notes": ["The gradients are for atoms at rest. Vzz is the tensor's principal value of largest size. A coupling is the size of eQVzz/h, for the isotope's tabulated quadrupole moment Q (Stone, IAEA, INDC(NDS)-0833, 2021). A site's number counts its element's sites in the structure's order.", "Spin–orbit coupling is left out, which can move the gradients at and beside Hf and In. In our tests it moved some heavy elements' by next to nothing, and Bi's in Bi₂Se₃ by over half."], "caution": "Some of these results are doubtful; see the notes after them.", "structure": {"cell": {"a": 4.43, "b": 4.442, "c": 8.904}, "sites": [["Hf", "1a", 0, 0, 0], ["Hf", "1c", 0, 0, 0.5], ["Hf", "1f", 0.5, 0.5, 0], ["Zr", "1h", 0.5, 0.5, 0.5], ["Zr", "2s", 0.5, 0, 0.2484], ["In", "2r", 0, 0.5, 0.249]], "relaxed_in": "r²SCAN", "starting_structure": "a calculated one from the Alexandria database"}, "values": {"sites": {"Hf1": {"Vzz_1e21_V_per_m2": -12.6, "asymmetry": 0.1, "isotope": "177Hf", "quadrupole_coupling_size_MHz": 1030, "highest_NQR_line_MHz": 220}, "Hf2": {"Vzz_1e21_V_per_m2": -9.64, "asymmetry": 0.1, "isotope": "177Hf", "quadrupole_coupling_size_MHz": 786, "highest_NQR_line_MHz": 168}, "Hf3": {"Vzz_1e21_V_per_m2": -13.6, "asymmetry": 0.02, "isotope": "177Hf", "quadrupole_coupling_size_MHz": 1107, "highest_NQR_line_MHz": 237}, "Zr1": {"Vzz_1e21_V_per_m2": -2.51, "asymmetry": 0.02, "isotope": "91Zr", "quadrupole_coupling_size_MHz": 10.7, "highest_NQR_line_MHz": 3.2}, "Zr2": {"Vzz_1e21_V_per_m2": -3.47, "asymmetry": 0.0, "isotope": "91Zr", "quadrupole_coupling_size_MHz": 14.8, "highest_NQR_line_MHz": 4.44}, "In": {"Vzz_1e21_V_per_m2": -0.69, "asymmetry": 0.95, "Vzz_axis": "along a", "isotope": "115In", "quadrupole_coupling_size_MHz": 13.0, "highest_NQR_line_MHz": 1.99}}}, "ground_state": {"method": "r²SCAN", "program": "dft", "energy_above_hull_meV_per_atom": 6, "magnetic_order": "none"}, "notes_on_the_results": {"notes": ["By Löwdin's projections, In's p orbital along the axis of Vzz holds 0.89 electrons, and the two across it 0.89 each on average. These counts move charge from anions to cations, so they compare only between sites with like neighbours, and to about 0.03 electron. In our tests an imbalance of under 0.2 electron followed the gradient poorly.", "At Hf1, Hf2, Hf3, Zr1 and Zr2, a coarser mesh of k-points may change the gradient by up to a quarter, or by 0.04 × 10²¹ V/m² where it is small.", "Where the asymmetry is near 1, Vzz's sign and axis say little."]}, "run_times": {"this_property": ["r²SCAN single point with electric field gradients, 2 runs (8 atoms): 19 s (1,000 k-points) and 29 s (2,352 k-points) on 16 vCPUs (AMD EPYC).", "r²SCAN single point (8 atoms, 540 k-points): 58 s on 4 vCPUs (Intel Xeon).", "Together these used 17 vCPU-minutes."]}}